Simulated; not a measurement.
{"series": "added F, on bare Mo(110)", "what_changes": "the coverage", "about": "These values are gathered from the members' own records, and the series may have further members that aren't given here. A pair of members is compared in the methods that have both. The methods disagree on it if two put it in opposite orders, each by more than any stated margin, and it's otherwise too close to tell if one is within that margin. Signs are counted likewise. A percentage is null where the mean size is within the margin. Agreement between methods doesn't show that they're right.", "quantities": [{"quantity": "the mean energy of 1/2 F₂(g) → F(surface), in eV", "methods_and_checks": ["r²SCAN+rVV10, on the lowest structures that a search on learned potentials and DFT's relaxations found. A mean or a change counts from the starting surface. RPBE and rev-vdW-DF2 are single points on the r²SCAN+rVV10 structures and lattice, and of those only rev-vdW-DF2 has dispersion. The cell keeps the untreated lattice, so a modified layer can be strained. Energies have no zero-point, thermal or spin–orbit terms, and none is a barrier. Against measurements, r²SCAN+rVV10 overbound atoms on metals by a mean 12% of their bonds (28% for halogens), where RPBE erred by 5%, and its shifts of levels were off by 38%. Both missed our marks."], "members": [{"member": "1.2 per nm², or 1/12 for each (1×1) cell of the unreconstructed face", "note": "The added atoms lie on the surface, and break none of its back bonds.", "r²SCAN+rVV10": -4.3, "RPBE": -3.63, "rev-vdW-DF2": -4.01}, {"member": "3.6 per nm², or 1/4 for each (1×1) cell of the unreconstructed face", "note": "The added atoms lie on the surface, and break none of its back bonds.", "r²SCAN+rVV10": -4.37, "RPBE": -3.69, "rev-vdW-DF2": -4.08}, {"member": "4.8 per nm², or 1/3 for each (1×1) cell of the unreconstructed face", "note": "The added atoms lie on the surface, and break none of its back bonds.", "r²SCAN+rVV10": -4.36, "RPBE": -3.68, "rev-vdW-DF2": -4.07}, {"member": "7.2 per nm², or 1/2 for each (1×1) cell of the unreconstructed face", "note": "The added atoms lie on the surface, and break none of its back bonds.", "r²SCAN+rVV10": -4.38, "RPBE": -3.69, "rev-vdW-DF2": -4.08}, {"member": "10.7 per nm², or 3/4 for each (1×1) cell of the unreconstructed face", "note": "The added atoms lie on the surface, and break none of its back bonds.", "r²SCAN+rVV10": -4.31, "RPBE": -3.64, "rev-vdW-DF2": -4.02}, {"member": "14.3 per nm², or 1 for each (1×1) cell of the unreconstructed face", "note": "The added atoms lie on the surface, and break none of its back bonds.", "r²SCAN+rVV10": -4.28, "RPBE": -3.53, "rev-vdW-DF2": -3.95}, {"member": "21.5 per nm², or 3/2 for each (1×1) cell of the unreconstructed face", "note": "Back bonds broken in the cell: 6. Added atoms that lie beneath a neighbour: 1. Atoms other than H, N, O, S and halogens that lie over 1.2 Å from the starting places that they best match: 1 Mo (up to 5.7 Å; 1 lifted by over 1.5 Å, and at most 4.0).", "r²SCAN+rVV10": -3.85, "RPBE": -3.23, "rev-vdW-DF2": -3.58}, {"member": "28.6 per nm², or 2 for each (1×1) cell of the unreconstructed face", "note": "Back bonds broken in the cell: 18. Added atoms that lie beneath a neighbour: 6. Atoms other than H, N, O, S and halogens that lie over 1.2 Å from the starting places that they best match: 4 Mo (up to 3.8 Å; 4 lifted by over 1.5 Å, and at most 3.7).", "r²SCAN+rVV10": -3.67, "RPBE": -3.07, "rev-vdW-DF2": -3.4}], "agreement": {"margin": 0.03, "all methods": {"on_each_member's_sign": {"agree": 8, "disagree": 0}, "on_each_pair's_order": {"agree": 22, "disagree": 0, "too_close_to_tell": 6}}, "RPBE against r²SCAN+rVV10": {"on_each_member's_sign": {"agree": 8, "disagree": 0}, "on_each_pair's_order": {"agree": 22, "disagree": 0, "too_close_to_tell": 6}, "mean_difference": 0.67, "mean_absolute_difference_as_percent_of_the_mean_size": 16.0, "mean_absolute_difference_in_changes_between_members_as_percent_of_their_mean_size": 18.4}, "rev-vdW-DF2 against r²SCAN+rVV10": {"on_each_member's_sign": {"agree": 8, "disagree": 0}, "on_each_pair's_order": {"agree": 22, "disagree": 0, "too_close_to_tell": 6}, "mean_difference": 0.291, "mean_absolute_difference_as_percent_of_the_mean_size": 7.0, "mean_absolute_difference_in_changes_between_members_as_percent_of_their_mean_size": 7.3}}}, {"quantity": "the change of the work function, in eV", "methods_and_checks": [{"for": ["1.2 per nm², or 1/12 for each (1×1) cell of the unreconstructed face", "3.6 per nm², or 1/4 for each (1×1) cell of the unreconstructed face", "4.8 per nm², or 1/3 for each (1×1) cell of the unreconstructed face", "7.2 per nm², or 1/2 for each (1×1) cell of the unreconstructed face", "10.7 per nm², or 3/4 for each (1×1) cell of the unreconstructed face", "14.3 per nm², or 1 for each (1×1) cell of the unreconstructed face"], "about": "r²SCAN+rVV10, on the lowest structures that a search on learned potentials and DFT's relaxations found. A mean or a change counts from the starting surface. RPBE and rev-vdW-DF2 are single points on the r²SCAN+rVV10 structures and lattice, and of those only rev-vdW-DF2 has dispersion. The cell keeps the untreated lattice, so a modified layer can be strained. Energies have no zero-point, thermal or spin–orbit terms, and none is a barrier. Against measurements, r²SCAN+rVV10 overbound atoms on metals by a mean 12% of their bonds (28% for halogens), where RPBE erred by 5%, and its shifts of levels were off by 38%. Both missed our marks."}, {"for": ["21.5 per nm², or 3/2 for each (1×1) cell of the unreconstructed face", "28.6 per nm², or 2 for each (1×1) cell of the unreconstructed face"], "about": "r²SCAN+rVV10, on the lowest structures that a search on learned potentials and DFT's relaxations found. A mean or a change counts from the starting surface. RPBE and rev-vdW-DF2 are single points on the r²SCAN+rVV10 structures and lattice, and of those only rev-vdW-DF2 has dispersion. The cell keeps the untreated lattice, so a modified layer can be strained. Energies have no zero-point, thermal or spin–orbit terms, and none is a barrier. Against measurements, r²SCAN+rVV10 overbound atoms on metals by a mean 12% of their bonds (28% for halogens), where RPBE erred by 5%, and its shifts of levels were off by 38%. Both missed our marks. A rebuilt layer's shift of levels depends on the structure that its search ended in, which all the methods share. In 76 such layers a second search moved it by a mean 22% (0.24 eV) in r²SCAN+rVV10, and by up to 2 eV, with a change of sign. It moved 78 plain overlayers' shifts by a mean 4%, and seven of those by 0.05 to 0.5 eV."}], "members": [{"member": "1.2 per nm², or 1/12 for each (1×1) cell of the unreconstructed face", "r²SCAN+rVV10": 0.01, "RPBE": 0.02, "rev-vdW-DF2": 0.02}, {"member": "3.6 per nm², or 1/4 for each (1×1) cell of the unreconstructed face", "r²SCAN+rVV10": 0.0, "RPBE": 0.02, "rev-vdW-DF2": 0.03}, {"member": "4.8 per nm², or 1/3 for each (1×1) cell of the unreconstructed face", "r²SCAN+rVV10": 0.06, "RPBE": 0.09, "rev-vdW-DF2": 0.1}, {"member": "7.2 per nm², or 1/2 for each (1×1) cell of the unreconstructed face", "r²SCAN+rVV10": 0.24, "RPBE": 0.27, "rev-vdW-DF2": 0.29}, {"member": "10.7 per nm², or 3/4 for each (1×1) cell of the unreconstructed face", "r²SCAN+rVV10": 1.27, "RPBE": 1.24, "rev-vdW-DF2": 1.23}, {"member": "14.3 per nm², or 1 for each (1×1) cell of the unreconstructed face", "r²SCAN+rVV10": 1.33, "RPBE": 1.26, "rev-vdW-DF2": 1.26}, {"member": "21.5 per nm², or 3/2 for each (1×1) cell of the unreconstructed face", "r²SCAN+rVV10": 1.89, "RPBE": 1.67, "rev-vdW-DF2": 1.57}, {"member": "28.6 per nm², or 2 for each (1×1) cell of the unreconstructed face", "r²SCAN+rVV10": 2.17, "RPBE": 2.09, "rev-vdW-DF2": 2.05}], "agreement": {"margin": 0.03, "all methods": {"on_each_member's_sign": {"agree": 6, "disagree": 0, "too_close_to_tell": 2}, "on_each_pair's_order": {"agree": 26, "disagree": 0, "too_close_to_tell": 2}}, "RPBE against r²SCAN+rVV10": {"on_each_member's_sign": {"agree": 6, "disagree": 0, "too_close_to_tell": 2}, "on_each_pair's_order": {"agree": 26, "disagree": 0, "too_close_to_tell": 2}, "mean_difference": -0.0388, "mean_absolute_difference_as_percent_of_the_mean_size": 7.0, "mean_absolute_difference_in_changes_between_members_as_percent_of_their_mean_size": 8.9}, "rev-vdW-DF2 against r²SCAN+rVV10": {"on_each_member's_sign": {"agree": 6, "disagree": 0, "too_close_to_tell": 2}, "on_each_pair's_order": {"agree": 26, "disagree": 0, "too_close_to_tell": 2}, "mean_difference": -0.0525, "mean_absolute_difference_as_percent_of_the_mean_size": 9.8, "mean_absolute_difference_in_changes_between_members_as_percent_of_their_mean_size": 12.7}}}, {"quantity": "the energy to take off Mo(g), in eV", "methods_and_checks": ["r²SCAN+rVV10. Each value is one local removal from the lowest structure that a search found, with ligands from within 5 Å. What stays behind was only relaxed, so a value is an upper bound, and can jump by several eV between members with the atom that was within reach and how well its hole heals. All the methods share those structures, so their agreement doesn't make such a jump a trend in etching. None has been checked against a measurement. RPBE and rev-vdW-DF2 are single points on the r²SCAN+rVV10 structures and lattice, and of those only rev-vdW-DF2 has dispersion. The cell keeps the untreated lattice, so a modified layer can be strained. Energies have no zero-point, thermal or spin–orbit terms, and none is a barrier."], "members": [{"member": "1.2 per nm², or 1/12 for each (1×1) cell of the unreconstructed face", "note": "Bonds cut: 6 Mo–Mo and 1 Mo–F.", "r²SCAN+rVV10": 7.1, "RPBE": 6.5, "rev-vdW-DF2": 7.75}, {"member": "3.6 per nm², or 1/4 for each (1×1) cell of the unreconstructed face", "note": "Bonds cut: 6 Mo–Mo and 1 Mo–F. With the rest in its lowest known form it would be 6.76 eV in r²SCAN+rVV10.", "r²SCAN+rVV10": 7.1, "RPBE": 6.49, "rev-vdW-DF2": 7.76}, {"member": "4.8 per nm², or 1/3 for each (1×1) cell of the unreconstructed face", "note": "Bonds cut: 6 Mo–Mo and 1 Mo–F.", "r²SCAN+rVV10": 6.16, "RPBE": 5.53, "rev-vdW-DF2": 6.87}, {"member": "7.2 per nm², or 1/2 for each (1×1) cell of the unreconstructed face", "note": "Bonds cut: 6 Mo–Mo and 2 Mo–F.", "r²SCAN+rVV10": 6.56, "RPBE": 5.91, "rev-vdW-DF2": 7.24}, {"member": "10.7 per nm², or 3/4 for each (1×1) cell of the unreconstructed face", "note": "Bonds cut: 6 Mo–Mo and 2 Mo–F.", "r²SCAN+rVV10": 6.13, "RPBE": 5.99, "rev-vdW-DF2": 7.03}, {"member": "14.3 per nm², or 1 for each (1×1) cell of the unreconstructed face", "note": "Bonds cut: 6 Mo–Mo and 2 Mo–F.", "r²SCAN+rVV10": 6.65, "RPBE": 6.01, "rev-vdW-DF2": 7.32}], "agreement": {"margin": 0.03, "all methods": {"on_each_member's_sign": {"agree": 6, "disagree": 0}, "on_each_pair's_order": {"agree": 11, "disagree": 1, "too_close_to_tell": 3}}, "RPBE against r²SCAN+rVV10": {"on_each_member's_sign": {"agree": 6, "disagree": 0}, "on_each_pair's_order": {"agree": 11, "disagree": 1, "too_close_to_tell": 3}, "mean_difference": -0.545, "mean_absolute_difference_as_percent_of_the_mean_size": 8.2, "mean_absolute_difference_in_changes_between_members_as_percent_of_their_mean_size": 34.7}, "rev-vdW-DF2 against r²SCAN+rVV10": {"on_each_member's_sign": {"agree": 6, "disagree": 0}, "on_each_pair's_order": {"agree": 13, "disagree": 0, "too_close_to_tell": 2}, "mean_difference": 0.712, "mean_absolute_difference_as_percent_of_the_mean_size": 10.8, "mean_absolute_difference_in_changes_between_members_as_percent_of_their_mean_size": 18.2}}}, {"quantity": "the energy to take off MoF₄(g), in eV", "methods_and_checks": ["r²SCAN+rVV10. Each value is one local removal from the lowest structure that a search found, with ligands from within 5 Å. What stays behind was only relaxed, so a value is an upper bound, and can jump by several eV between members with the atom that was within reach and how well its hole heals. All the methods share those structures, so their agreement doesn't make such a jump a trend in etching. None has been checked against a measurement. RPBE and rev-vdW-DF2 are single points on the r²SCAN+rVV10 structures and lattice, and of those only rev-vdW-DF2 has dispersion. The cell keeps the untreated lattice, so a modified layer can be strained. Energies have no zero-point, thermal or spin–orbit terms, and none is a barrier."], "members": [{"member": "4.8 per nm², or 1/3 for each (1×1) cell of the unreconstructed face", "note": "Bonds cut: 6 Mo–Mo and 11 Mo–F. It had 1 of its 4 ligands, and took 3 from other atoms.", "r²SCAN+rVV10": 7.82, "RPBE": 5.33, "rev-vdW-DF2": 7.28}, {"member": "7.2 per nm², or 1/2 for each (1×1) cell of the unreconstructed face", "note": "Bonds cut: 6 Mo–Mo and 10 Mo–F. It had 2 of its 4 ligands, and took 2 from other atoms.", "r²SCAN+rVV10": 7.93, "RPBE": 5.37, "rev-vdW-DF2": 7.36}, {"member": "10.7 per nm², or 3/4 for each (1×1) cell of the unreconstructed face", "note": "Bonds cut: 9 Mo–F and 6 Mo–Mo. It had 1 of its 4 ligands, but by the net change it left 1 of those behind, and took 4 from other atoms.", "r²SCAN+rVV10": 6.54, "RPBE": 4.23, "rev-vdW-DF2": 6.17}, {"member": "14.3 per nm², or 1 for each (1×1) cell of the unreconstructed face", "note": "Bonds cut: 9 Mo–F and 6 Mo–Mo. It had 2 of its 4 ligands, but by the net change it left 1 of those behind, and took 3 from other atoms.", "r²SCAN+rVV10": 6.5, "RPBE": 3.4, "rev-vdW-DF2": 5.82}, {"member": "21.5 per nm², or 3/2 for each (1×1) cell of the unreconstructed face", "note": "Bonds cut: 2 Mo–F. It had 4 of its 4 ligands already.", "r²SCAN+rVV10": 1.86, "RPBE": 1.6, "rev-vdW-DF2": 2.14}, {"member": "28.6 per nm², or 2 for each (1×1) cell of the unreconstructed face", "note": "Bonds cut: 4 Mo–F and 1 Mo–Mo. It had 4 of its 4 ligands, but by the net change it left 1 of those behind, and took 1 from other atoms.", "r²SCAN+rVV10": 2.79, "RPBE": 0.8, "rev-vdW-DF2": 2.78}], "agreement": {"margin": 0.03, "all methods": {"on_each_member's_sign": {"agree": 6, "disagree": 0}, "on_each_pair's_order": {"agree": 14, "disagree": 1}}, "RPBE against r²SCAN+rVV10": {"on_each_member's_sign": {"agree": 6, "disagree": 0}, "on_each_pair's_order": {"agree": 14, "disagree": 1}, "mean_difference": -2.12, "mean_absolute_difference_as_percent_of_the_mean_size": 38.0, "mean_absolute_difference_in_changes_between_members_as_percent_of_their_mean_size": 35.4}, "rev-vdW-DF2 against r²SCAN+rVV10": {"on_each_member's_sign": {"agree": 6, "disagree": 0}, "on_each_pair's_order": {"agree": 15, "disagree": 0}, "mean_difference": -0.315, "mean_absolute_difference_as_percent_of_the_mean_size": 7.3, "mean_absolute_difference_in_changes_between_members_as_percent_of_their_mean_size": 14.6}}}, {"quantity": "the energy to take off MoF₆(g), in eV", "methods_and_checks": ["r²SCAN+rVV10. Each value is one local removal from the lowest structure that a search found, with ligands from within 5 Å. What stays behind was only relaxed, so a value is an upper bound, and can jump by several eV between members with the atom that was within reach and how well its hole heals. All the methods share those structures, so their agreement doesn't make such a jump a trend in etching. None has been checked against a measurement. RPBE and rev-vdW-DF2 are single points on the r²SCAN+rVV10 structures and lattice, and of those only rev-vdW-DF2 has dispersion. The cell keeps the untreated lattice, so a modified layer can be strained. Energies have no zero-point, thermal or spin–orbit terms, and none is a barrier."], "members": [{"member": "7.2 per nm², or 1/2 for each (1×1) cell of the unreconstructed face", "note": "Bonds cut: 6 Mo–Mo and 17 Mo–F. It had 1 of its 6 ligands, and took 5 from other atoms.", "r²SCAN+rVV10": 9.49, "RPBE": 6.3, "rev-vdW-DF2": 8.29}, {"member": "10.7 per nm², or 3/4 for each (1×1) cell of the unreconstructed face", "note": "Bonds cut: 13 Mo–F and 6 Mo–Mo. It had 1 of its 6 ligands, but by the net change it left 1 of those behind, and took 6 from other atoms.", "r²SCAN+rVV10": 8.02, "RPBE": 4.78, "rev-vdW-DF2": 6.87}, {"member": "14.3 per nm², or 1 for each (1×1) cell of the unreconstructed face", "note": "Bonds cut: 6 Mo–Mo and 12 Mo–F. It had 2 of its 6 ligands, and took 4 from other atoms. With the rest in its lowest known form it would be 7.19 eV in r²SCAN+rVV10.", "r²SCAN+rVV10": 8.39, "RPBE": 4.47, "rev-vdW-DF2": 6.93}, {"member": "21.5 per nm², or 3/2 for each (1×1) cell of the unreconstructed face", "note": "Bonds cut: 2 Mo–F. It had 6 of its 6 ligands already. With the rest in its lowest known form it would be 0.18 eV in r²SCAN+rVV10.", "r²SCAN+rVV10": 0.87, "RPBE": -0.52, "rev-vdW-DF2": 0.47}, {"member": "28.6 per nm², or 2 for each (1×1) cell of the unreconstructed face", "note": "Bonds cut: 6 Mo–F and 1 Mo–Mo. It had 4 of its 6 ligands, and took 2 from other atoms.", "r²SCAN+rVV10": 2.7, "RPBE": 0.17, "rev-vdW-DF2": 2.04}], "agreement": {"margin": 0.03, "all methods": {"on_each_member's_sign": {"agree": 4, "disagree": 1}, "on_each_pair's_order": {"agree": 9, "disagree": 1}}, "RPBE against r²SCAN+rVV10": {"on_each_member's_sign": {"agree": 4, "disagree": 1}, "on_each_pair's_order": {"agree": 9, "disagree": 1}, "mean_difference": -2.85, "mean_absolute_difference_as_percent_of_the_mean_size": 48.4, "mean_absolute_difference_in_changes_between_members_as_percent_of_their_mean_size": 25.2}, "rev-vdW-DF2 against r²SCAN+rVV10": {"on_each_member's_sign": {"agree": 5, "disagree": 0}, "on_each_pair's_order": {"agree": 10, "disagree": 0}, "mean_difference": -0.974, "mean_absolute_difference_as_percent_of_the_mean_size": 16.5, "mean_absolute_difference_in_changes_between_members_as_percent_of_their_mean_size": 11.6}}}]}